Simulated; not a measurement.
{"formula": "FeGe", "space_group": "P2_13", "property": "sound speeds, the Debye temperature, and rough estimates of the thermal conductivity", "method": {"name": "Christoffel's equation for sound, starting from the crystal as relaxed in AM05", "program": "VASP 6.6.1", "run_in": "AM05", "by_quantity": ["Debye temperature, longitudinal speed of sound, transverse speed of sound: AM05, from the elastic constants"], "in_general": "The elastic constants, from strained cells in the ground state's own method, give the speeds and the Debye temperature. Cahill's model gives the conductivity of a glass, and Slack's formula a rough one for the crystal, with no scattering calculated and the anharmonicity guessed from Poisson's ratio. In our test on 51 measured crystals, with r²SCAN's elastic constants, Slack's was typically off by a factor of 2.6, either way. The ground state's own program gives the stresses. Our own scripts fit the elastic constants to them, and apply the published formulas."}, "values": {"longitudinal_sound_speed_of_a_polycrystal_in_km/s": 6.09, "shear_sound_speed_of_a_polycrystal_in_km/s": 3.38, "Debye_mean_of_the_sound_speeds_in_km/s": 3.76, "highest_sound_speed_in_any_direction_in_km/s": 6.2, "lowest_sound_speed_in_any_direction_in_km/s": 3.17, "acoustic_impedance_of_a_polycrystal_in_MRayl": 53.8, "Debye_temperature_from_the_elastic_constants_in_K": 489, "least_lattice_thermal_conductivity_at_300_K_by_Cahill's_model_in_W/(m_K)": 1.15, "lattice_thermal_conductivity_at_300_K_by_Slack's_formula_in_W/(m_K)": null}, "structure": {"cell": {"a": 4.587}, "sites": [["Fe", "4a", 0.1131, 0.1131, 0.1131], ["Ge", "4a", 0.4078, 0.4078, 0.4078]], "relaxed_in": "AM05", "starting_structure": "a measured one from the Crystallography Open Database"}, "notes_on_the_results": {"notes": ["Sound, from the elastic constants by VASP's AM05: in a polycrystal 6.09 km/s lengthwise and 3.38 in shear, from a bulk modulus of 193 GPa, a shear modulus of 101 GPa and a density of 8.84 g/cm³. Its acoustic impedance is 53.8 MRayl.", "The three waves' speeds in km/s are 5.93, 3.54 and 3.54 along a. Over all directions they range from 3.17 to 6.20.", "Debye temperature: 489 K, from a mean speed of 3.76 km/s, which is over the single crystal's directions and weights the slowest waves most.", "Cahill's model gives 1.15 W/(m K) at 300 K for the conductivity that its lattice would have as a glass, which is roughly the least that it could have.", "In AM05 it is a metal, whose electrons carry and scatter heat, so Slack's estimate is left out."]}, "run_times": {"this_calculation": ["The learned potential PET-OMat, finite-difference Hessian to precondition DFT's relaxation, 3 runs (8 atoms): 8 to 9 s each on 4 vCPUs (Intel Xeon), summing to 26 s.", "VASP, AM05 relaxation in a fixed cell for the elastic constants, 3 runs (8 atoms, 15×15×15 k-mesh, spin-polarised): from 7.8 min (2 steps) to 4.7 h (3 steps) on 16 vCPUs, summing to 7.2 h.", "Together these used 116 vCPU-hours."]}}